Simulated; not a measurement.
{"formula": "KIO4", "space_group": "I4_1/a", "property": "spin–orbit splittings at the band edges", "method": {"name": "r²SCAN with spin–orbit coupling", "program": "dft", "known_error": "In our tests on 11 semiconductors with no atom heavier than tellurium, r²SCAN's split-off energies were typically 5% under the measured ones (in Carrier and Wei, arXiv:cond-mat/0403409), while its gaps are usually too narrow, and its spin splittings have had only one test against measurement (Sakano et al., arXiv:1205.3005)."}, "notes": ["The bands, and so the gap, were made self-consistent with spin–orbit coupling, with no atom moved.", "The crystal has an inversion, which with time reversal keeps every level twofold, so no band's spins are split.", "Coordinates of k are in the reciprocal axes of the conventional cell.", "The remaining notes are on the crystal's structure and ground state.", "The gap in r²SCAN is typically 20 to 30% too narrow, by our tests."], "structure": {"origin_choice": 2, "cell": {"a": 5.746, "c": 12.481}, "sites": [["K", "4a", 0, 0.25, 0.125], ["I", "4b", 0, 0.25, 0.625], ["O", "16f", 0.1334, 0.0314, 0.7046]], "relaxed_in": "r²SCAN", "starting_structure": "a calculated one from the Materials Project"}, "values": {"r²SCAN_gap_without_the_coupling_eV": 3.14, "r²SCAN_gap_with_the_coupling_eV": 3.14, "valence_top_at": "near k = (0.14, 0.19, 0.01)", "conduction_bottom_at": "Γ", "valence_spin_splitting_meV": 0, "valence_spin_splitting_coefficient_α_eV_Å": 0, "conduction_spin_splitting_meV": 0, "conduction_spin_splitting_coefficient_α_eV_Å": 0}, "ground_state": {"method": "r²SCAN", "program": "dft", "energy_above_hull_meV_per_atom": 78, "magnetic_order": "none"}, "notes_on_the_results": {"notes": ["Without the coupling, neither edge is a threefold level that lies clear of the other bands, so no split-off energy is given."]}, "run_times": {"this_property": ["r²SCAN+SOC single point with band energies (12 atoms, 4×4×4 k-mesh, with a search for the band edges over many further k-points): 15 s on 16 vCPUs (AMD EPYC)."]}}